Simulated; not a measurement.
{"formula": "SnAs2Se4", "space_group": "Cmcm", "property": "effective masses", "method": {"name": "r²SCAN without spin–orbit coupling or phonons, as the bare bands' conductivity masses, averaged over each edge's carriers at 300 K", "program": "The DFT code and BoltzTraP2 26.3.1", "known_error": "Our tests don't cover masses that fail their checks, or that are from a gap under 0.1 eV."}, "notes": ["Carrier masses, by BoltzTraP2 on the DFT code's bands in r²SCAN without spin–orbit coupling, whose gap is 0.07 eV. They are averaged over the carriers in all of a band edge's valleys at 300 K, with one relaxation time. Below, k is in the reciprocal axes of the conventional cell. The figures in these notes are only a guide, and aren't given as values."], "caution": "Some of these results are doubtful; see the notes after them.", "structure": {"cell": {"a": 3.886, "b": 12.966, "c": 13.737}, "sites": [["Sn", "4c", 0, 0.067, 0.25], ["As", "8f", 0, 0.3564, 0.0534], ["Se", "4a", 0, 0, 0], ["Se", "4c", 0, 0.4234, 0.25], ["Se", "8f", 0, 0.2691, 0.6122]], "relaxed_in": "r²SCAN", "starting_structure": "a calculated one from the Alexandria database"}, "values": {"electron_mass_mₑ": null, "hole_mass_mₑ": null}, "ground_state": {"method": "r²SCAN", "program": "dft", "energy_above_hull_meV_per_atom": 108, "magnetic_order": "none"}, "notes_on_the_results": {"notes": ["Electrons, whose edge lies at the zone-boundary point k = (0, 1, 0): 0.068 mₑ along a, 0.093 along b and 0.76 along c, with a harmonic mean of 0.11. Their density-of-states mass, with all bands and valleys, is 0.15 mₑ. At the edge's own wavevector, the next band lies 0.17 eV higher. Among the states within 0.1 eV of the edge, that vertical distance falls to about 0.06 eV.", "Holes, whose edge lies at a point near k = (0, 0.62, 0): 0.30 mₑ along b, 0.60 along a and 0.99 along c, with a harmonic mean of 0.50. Their density-of-states mass, with all bands and valleys, is 0.90 mₑ. At the edge's own wavevector, the next band lies 0.59 eV lower. Among the states within 0.1 eV of the edge, that vertical distance falls to about 0.28 eV.", "With a gap under 0.1 eV the masses are unsure, since a slight error in the levels could close it, or change a light mass greatly.", "The remaining notes are on the crystal's structure and ground state.", "In r²SCAN, a gap as narrow as this crystal's is often half the real one, or less."]}, "run_times": {"this_property": ["r²SCAN single point with band energies, 6 runs (14 atoms, 180 k-points): from 12 s (bands at 48 k-points) to 27 s (bands at 320 k-points) on 16 vCPUs (AMD EPYC), summing to 2.1 min.", "BoltzTraP2, band interpolation and Boltzmann transport (14 atoms, 6 bands, 785 irreducible k-points): 31 s on 4 vCPUs (AMD EPYC).", "Together these used 35 vCPU-minutes."]}}